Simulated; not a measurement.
{"formula": "AlGe", "space_group": "Cm", "property": "relaxed structure and formation energy", "method": {"name": "r²SCAN", "program": "dft", "known_error": "On alloys and other crystals with few anions or none in our tests, it missed measured formation enthalpies by 0.05 eV per atom and volumes by 1.5% on average. Its competing phases and elements may have used any of our builds. Put on one zero, their energies agreed within 0.13 meV per atom in nine of ten, but about one magnetic run in fifty ended in another state."}, "notes": ["A learned potential took the relaxation's first steps, and DFT finished it. No distortion of lower symmetry was looked for, except any that an order of spins or orbitals brings, so the crystal may be unstable against one.", "The hull is built from a list of measured and predicted phases of these elements, in the same method. Most of those were relaxed by a learned potential and then loosely by DFT, which in a few left the potential's cell as it was.", "The states at the Fermi level are averaged over about 0.1 eV.", "A label such as Al1 counts that element's sites, in the structure's order.", "The formation energy is relative to fcc Al and diamond Ge.", "Our list of phases has no other structure of this formula, so none was compared."], "structure": {"cell": {"a": 7.986, "b": 2.946, "c": 10.445, "beta": 100.4}, "sites": [["Al", "2a", 0, 0, 0], ["Al", "2a", 0.1269, 0, 0.6669], ["Al", "2a", 0.2875, 0, 0.3331], ["Ge", "2a", 0.4274, 0, 0.7854], ["Ge", "2a", 0.5875, 0, 0.452], ["Ge", "2a", 0.7556, 0, 0.1187]], "relaxed_in": "r²SCAN", "before_relaxation": {"source": "a calculated one from the Alexandria database", "space_group": "Cm", "cell": {"a": 8.056, "b": 2.973, "c": 10.537, "beta": 100.31}, "sites": [["Al", "2a", 0, 0, 0], ["Al", "2a", 0.1292, 0, 0.6668], ["Al", "2a", 0.2883, 0, 0.3333], ["Ge", "2a", 0.4294, 0, 0.7853], ["Ge", "2a", 0.588, 0, 0.4519], ["Ge", "2a", 0.7554, 0, 0.1189]]}}, "values": {"formation_energy_eV_per_atom": 0.106, "energy_above_hull_meV_per_atom": 106, "cohesive_energy_eV_per_atom": 3.63, "band_gap_eV": 0.0, "states_at_fermi_level_per_eV_per_atom": 0.22, "unenhanced_sommerfeld_coefficient_mJ_per_K2_per_mol_of_atoms": 0.52, "density_g_per_cm3": 4.11, "volume_Å3_per_atom": 20.14, "magnetic_order": "none", "dimensions_of_bonding": 3, "is_polar": true, "nearest_neighbours_Å": {"Al–Ge": 2.49}, "neighbours": {"Al1": "5 Ge (1 at 2.49, 2 at 2.64 and 2 at 2.66 Å) and 2 Al at 2.95 Å", "Al2": "5 Ge (1 at 2.49, 2 at 2.64 and 2 at 2.66 Å) and 2 Al at 2.95 Å", "Al3": "5 Ge (1 at 2.49, 2 at 2.64 and 2 at 2.65 Å) and 2 Al at 2.95 Å", "Ge1": "5 Al (1 at 2.49, 2 at 2.64 and 2 at 2.66 Å) and 2 Ge at 2.95 Å", "Ge2": "5 Al (1 at 2.49, 2 at 2.64 and 2 at 2.66 Å) and 2 Ge at 2.95 Å", "Ge3": "5 Al (1 at 2.49, 2 at 2.64 and 2 at 2.65 Å) and 2 Ge at 2.95 Å"}, "lowest_mixture_of_other_formulas": [{"formula": "Al", "share_of_atoms": 0.5}, {"formula": "Ge", "share_of_atoms": 0.5}], "energy_above_that_mixture_meV_per_atom": 106}, "notes_on_the_results": {"notes": ["No moments survive from a start with parallel spins."]}, "run_times": {"relaxation_and_ground_state": ["The learned potential PET-MAD, first guess at the structure, which DFT may not use (6 atoms): 9 s on 4 vCPUs (AMD EPYC).", "r²SCAN single point, 3 runs (6 atoms): from 8 s (96 k-points, spin-polarised) to 15 s (288 k-points, spin-polarised, light settings) on 4 vCPUs (Intel Xeon), summing to 31 s.", "r²SCAN single point (6 atoms, 864 k-points): 11 s on 16 vCPUs (Intel Xeon).", "r²SCAN relaxation, 2 runs (6 atoms): 8 s (864 k-points, 5 steps) and 10 s (400 k-points, 4 steps) on 16 vCPUs.", "r²SCAN single point with band energies (6 atoms, 405 k-points, bands at 501 k-points): 19 s on 16 vCPUs (Intel Xeon).", "Together these used 15 vCPU-minutes."]}}